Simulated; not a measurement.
{"step": "Sc(acac)3* + H* → Sc(acac)2* + Hacac*", "covered_by": "H*, 14 in the cell, or 6.9 a nm²", "abbreviations": {"Hacac": "acetylacetone (enol), C5H8O2", "acac": "acetylacetonate, C5H7O2"}, "face": "Al₃Sc(111)", "about": "Part of a network of reactions for the thermal atomic layer deposition of Al3Sc on itself. The slab was cut from the crystal at rev-vdW-DF2's lattice (a = 4.094 Å), and is 7.3 Å thick, with its lowest 50% of atoms held and Al and Sc outermost. In rev-vdW-DF2 it had the lowest surface energy of 9 endings of 5 low-index faces that aren't polar, each in its smallest cell, at chemical potentials midway between those of the film's equilibria with its two neighbouring solids. In rev-vdW-DF2's tests of this slab with Cl, CO and an adatom, a finer k-mesh than the energies' moved an energy of adsorption by up to 0.03 eV (2.3%), a wider cell (where the site was the same) by 0.04 eV (2.8%), and more held layers by 0.11 eV (7.6%), where the percentages are of those energies' mean size.", "method": "Plane-wave PAW DFT in our DFT code. rev-vdW-DF2 made the structures and vibrations, from starts that learned potentials proposed, and r²SCAN+rVV10, optB88-vdW and RPBE are single points on those structures. optB88-vdW is close kin to rev-vdW-DF2, so their agreement shows little. RPBE has no dispersion, so it binds large fragments too weakly, to the slab and to each other. A star marks what is adsorbed. Energies are electronic, with no zero-point energy unless they say so. PET-MAD ran with D3 dispersion. The slab is Al84Sc28, with its lowest 56 atoms held, in a cell of 2.03 nm² by 27.5 Å, with a dipole correction. Its k-mesh is 2×2 shifted for structures and 2×2 shifted for energies, which are extrapolated from a Gaussian smearing of 0.2 eV. Each energy had a search for lower electronic states. rev-vdW-DF2's also tested for a magnet, and the other methods have spin only where it found one. In a bond or a structure the slab's atoms are marked (s) and the layer's (l), and z is from the slab's highest atom under the layer alone. Atoms count as bonded within 1.22 times the sum of their covalent radii plus 0.1 Å, and hollows of different stacking aren't told apart. Wavenumbers are with the slab held still, so by the reduced mass the stretch of a bond to one of its atoms is too low, by up to about half where that atom is much the lighter. The layer is held still too, so the stretch of a heavy atom's bond to one of its light atoms can be several times too low. The layer's copies are spectators, and whatever the equation names is added to them. Every structure has that same count, which stay whole on the slab but are arranged anew, and its energy is taken against the layer alone, as its own search arranged it, which needn't be the lowest way. What is added can squeeze the spectators into the rest of a small cell, which can cost more than on a wide face at this coverage. Only a metal atom that is added, bare or in a complex, may bond to spectators, and not if one of its ligands is their like. Any other bond to one counts as another species, and so as another step. Whether such a layer would form, or last at a process's temperature, isn't tested here. Each reactant and product is at its lowest found, in a cell of its own with the whole layer. But Sc(acac)3* was sought by landing the free molecule, so a lower form may lie behind a barrier. A path may pass through such a form, and the values still count from the given one.", "the_layer_alone_in_rev-vdW-DF2": {"copies_by_their_bonds": {"H to 2 Al and 1 Sc": 14}}, "search": "The learned potential PET-MAD began 64 scans, tried tops in 272 further arrangements of the spectators, and refined the lowest. DFT tried 2 of its lowest paths, and a lower one may exist. Moves between sites, of the spectators too, are taken to be faster than the step.", "known_errors": ["Against 15 barriers of small molecules on Ru, Rh, Ir and NiAl, derived from measurements (three are those of functionals that match molecular beams, one of them RPBE), the mean absolute error was 0.41 eV (46% of the mean size) in rev-vdW-DF2, 0.50 (55%) in r²SCAN+rVV10, 0.35 (39%) in optB88-vdW and 0.16 (18%) in RPBE. On average rev-vdW-DF2 put the 7 from the gas 0.56 eV (77%) too low, the 5 splittings on the surface 0.29 eV (31%) too low and the 3 recombinations 0.28 eV (22%) too high. In rev-vdW-DF2, 29 differences between them of over 0.2 eV (0.87 on average) were 58% off, and 86% had the right sign. So rev-vdW-DF2 missed our pass mark (0.2 eV and 25%, with differences under 50% off and 85% right in sign). RPBE met it. Trends between faces are barely tested. No measured case had a halogen, a precursor or a large ligand, or was on Mo or a silicide.", "In all 26 whole reactions that were checked against tabulated enthalpies (of metal halides, carbonyls and RuO₄), all four methods put the way from the gaseous precursor to the film too far uphill, by a mean 1.6 to 1.9 eV a molecule (47% to 57% of the mean size). Their spread doesn't show this error, and how it's shared among the steps is unknown.", "That check is of clean faces. Among spectators only two values were checked, water's binding among O on Ru and CO's barrier to burning among O on Rh (with 0.44 of a layer, against the measured 0.5), and the mean absolute error was 0.18 eV (20% of the mean size) in rev-vdW-DF2, 0.33 (37%) in r²SCAN+rVV10, 0.18 (21%) in optB88-vdW and 0.27 (30%) in RPBE. These are too few for a pass.", "A lower arrangement may exist. A fragment that is no step's reactant has seldom had such a start.", "Of 161 random states and tops on covered faces, a search twice as long from another seed found one lower by over 0.1 eV for 29 (18%), by 1.12 eV at most, and only a higher one for 25. It found one for 1 of the 2 that had none.", "In 14 random cases with no spin in the narrower cells, VASP's r²SCAN+rVV10 gave the saddles' heights over their two ends within 0.008 eV of this program's on average (1.0% of their mean size), and 0.04 eV at worst."], "outcome": "The top is a saddle that was converged on DFT's forces, with a negative curvature along its mode. DFT relaxations from its two sides gave the structures before and after it. Those could stop at 0.05 eV/Å, so either may be a shelf and no true minimum. It's the highest point of a path of several stages, not all of which DFT followed.", "top_above_the_reactants_eV": {"covered": {"rev-vdW-DF2": 2.16, "r²SCAN+rVV10": 2.32, "optB88-vdW": 2.21, "RPBE": 2.36, "range": "0.20 eV, 9% of their mean size (0.16 eV without RPBE)"}, "clean": {"rev-vdW-DF2": 2.01, "r²SCAN+rVV10": 2.11, "optB88-vdW": 2.09, "RPBE": 1.81}}, "rates": {"about": "By transition-state theory, at kT/h over the highest in free energy of the top and the two sides, with no tunnelling, diffusion or count of equivalent paths. Where two fragments meet, a constant is per site, and is to be multiplied by both coverages. The adsorbate's atoms vibrate harmonically on a rigid slab, with imaginary modes and those under 50 cm⁻¹ raised to that, which understates the entropy of what is loosely bound. They leave out the layer's own vibrations and the entropy of its arrangements. The products apart have no energy here, so no rise to them is counted.", "°C": [200, 300, 400], "forward": {"rev-vdW-DF2_zero_point_change_to_the_top_eV": 0.09, "rev-vdW-DF2_prefactor_over_the_top_at_300_°C_per_s": "4.5e+12", "log10_rate_constant_per_s": {"rev-vdW-DF2": [-11.3, -7.1, -4.2], "r²SCAN+rVV10": [-13.1, -8.5, -5.4], "optB88-vdW": [-11.8, -7.5, -4.5], "RPBE": [-13.5, -8.9, -5.7], "range": [2.2, 1.8, 1.5], "range_without_RPBE": [1.8, 1.4, 1.2]}}}, "in_rev-vdW-DF2": {"apart": {"Sc(acac)3*": "Sc to 3 Al; C to 1 Sc (×3); O to 1 Al (×2); C to 1 Al; O to 1 Al and 1 Sc; O to 1 Sc", "H*": "H to 2 Al and 1 Sc"}, "along_the_path": {"before": {"eV_against_the_top_on_the_structures_mesh": -0.61, "parting_Sc1–O21_Å": 2.25, "forming_O21–H44_Å": 0.98, "bonded": "Sc to 3 Al and 1 Sc; O to 1 Sc; C to 1 Sc (×2); O to 1 Al; O to 1 Al and 1 Sc (×2); C to 1 Al"}, "top": {"eV_against_the_top_on_the_structures_mesh": 0.0, "parting_Sc1–O21_Å": 2.7, "forming_O21–H44_Å": 0.99, "bonded": "Sc to 2 Al and 1 Sc; C to 1 Al and 1 Sc; O to 1 Al; C to 1 Sc (×2); O to 1 Al and 1 Sc (×3); C to 1 Al"}, "after": {"eV_against_the_top_on_the_structures_mesh": -0.04, "parting_Sc1–O21_Å": 3.08, "forming_O21–H44_Å": 0.99, "bonded": "Sc to 2 Al and 1 Sc; C to 1 Al and 1 Sc; O to 1 Al; C to 1 Sc (×2); O to 1 Al and 1 Sc (×3); C to 1 Al"}}, "at_the_top": {"bonds_to_the_slab_Å": {"Sc1–Al(s)": [2.94, 3.08], "Sc1–Sc(s)": [3.38], "C20–Al(s)": [2.41], "C20–Sc(s)": [2.57], "O21–Al(s)": [2.19], "C22–Sc(s)": [2.44], "C24–Sc(s)": [2.51], "O29–Al(s)": [1.88], "O29–Sc(s)": [2.48], "O35–Al(s)": [2.03], "O35–Sc(s)": [2.22], "C38–Al(s)": [2.18], "O43–Al(s)": [1.94], "O43–Sc(s)": [2.52]}, "own_bonds_Å": {"C2–C6": 1.5, "Sc1–O7": 2.0, "C6–O7": 1.3, "C6–C8": 1.4, "C8–C10": 1.41, "C10–C11": 1.5, "Sc1–O15": 2.06, "C10–O15": 1.3, "C16–C20": 1.53, "C20–O21": 1.51, "C20–C22": 1.47, "C22–C24": 1.38, "C24–C25": 1.5, "C24–O29": 1.38, "Sc1–C34": 2.56, "C30–C34": 1.49, "Sc1–O35": 2.4, "C34–O35": 1.38, "Sc1–C36": 2.68, "C34–C36": 1.37, "C36–C38": 1.49, "C38–C39": 1.52, "Sc1–O43": 2.14, "C38–O43": 1.5}, "bader_charge_e": -3.17, "bader_charges_e": {"Sc1": 1.82, "C2": 0.02, "C6": 0.7, "O7": -1.19, "C8": -0.06, "C10": 0.69, "C11": 0.01, "O15": -1.2, "C16": 0.01, "C20": -0.12, "O21": -1.16, "C22": -0.12, "C24": 0.39, "C25": 0.03, "O29": -1.37, "C30": 0.03, "C34": 0.39, "O35": -1.38, "C36": -0.12, "C38": -0.12, "C39": 0.01, "O43": -1.32}, "work_function_eV": {"the_layer_alone": 4.2, "with_it": 3.12}, "wavenumbers_cm-1": "21 28 40 61 75 87 96 105 106 112 119 121 132 139 147 152 158 161 167 190 195 206 208 214 222 224 235 237 246 254 266 280 285 304 316 348 367 376 392 397 402 426 442 450 461 479 513 537 545 558 563 623 630 633 642 669 694 782 804 817 870 879 905 919 923 924 989 991 992 994 999 1002 1003 1007 1011 1014 1040 1054 1087 1123 1157 1164 1168 1236 1260 1283 1284 1337 1345 1346 1347 1351 1355 1362 1390 1408 1410 1411 1411 1415 1418 1421 1424 1430 1432 1436 1459 1501 1534 1563 2888 2901 2902 2906 2918 2935 2955 2968 2969 2981 2983 2987 2999 3006 3019 3039 3042 3042 3055 3074 3102 3419", "to_the_nearest_spectators_Å": ["H40–H(l) 2.00", "H44–H(l) 2.07", "H28–H(l) 2.55"], "structure_Å": "Sc1 0.00 0.00 2.48; C2 0.83 -2.09 6.19; H3 1.33 -1.27 6.72; H4 0.24 -2.68 6.90; H5 1.62 -2.73 5.76; C6 -0.02 -1.54 5.08; O7 0.61 -0.80 4.21; C8 -1.39 -1.81 5.01; H9 -1.82 -2.43 5.81; C10 -2.28 -1.33 4.03; C11 -3.74 -1.68 4.05; H12 -4.35 -0.77 4.04; H13 -4.01 -2.29 4.92; H14 -3.99 -2.23 3.13; O15 -1.89 -0.58 3.04; C16 -0.30 -4.93 2.96; H17 -0.28 -4.54 3.99; H18 0.19 -5.91 2.94; H19 -1.35 -5.09 2.67; C20 0.43 -3.97 2.02; O21 -0.30 -2.64 2.01; C22 1.79 -3.74 2.52; H23 2.20 -4.50 3.19; C24 2.55 -2.63 2.27; C25 3.72 -2.20 3.09; H26 4.19 -3.07 3.57; H27 3.36 -1.51 3.88; H28 4.48 -1.67 2.51; O29 2.01 -1.71 1.38; C30 -2.56 2.38 3.45; H31 -2.32 2.72 4.47; H32 -3.18 3.16 2.96; H33 -3.15 1.46 3.49; C34 -1.32 2.19 2.64; O35 -1.46 1.58 1.41; C36 -0.07 2.64 2.98; H37 0.02 3.14 3.95; C38 1.15 2.66 2.12; C39 2.37 2.91 3.00; H40 3.32 2.84 2.44; H41 2.33 3.94 3.40; H42 2.42 2.21 3.84; O43 1.35 1.32 1.46; H44 -1.27 -2.85 2.08; Sc(s) -2.32 0.09 0.02; Al(s) -0.24 -1.80 -0.01; Al(s) 0.61 0.86 -0.26; Sc(s) 2.14 -3.84 0.11; Al(s) -0.46 -4.85 -0.05; Al(s) 2.78 -0.92 -0.14; Al(s) -1.64 2.94 -0.07; Al(s) 1.01 3.88 0.32; Sc(s) 3.28 1.91 -0.04; H(l) 4.60 3.16 0.94; H(l) -2.69 -4.05 1.16; H(l) 3.97 0.26 0.93"}}, "notes": ["Some of the clean face's values are from a cell of another width."], "doubts": ["Some of these results are doubtful; see the notes after them."], "notes_on_the_results": {"doubts": ["On a rigid slab the saddle has no imaginary mode, so its lowest one is left out of the rates.", "The new bond has already formed in the minimum before this top. DFT didn't follow the way there, so the barrier may be too low."]}, "run_times": ["a search for a fragment's layers with the learned potential PET-MAD (160 atoms): 3,886 s on 16 vCPUs (AMD EPYC).", "anneals by molecular dynamics, and relaxations with a learned potential, and not DFT (126 atoms): 134 s on one shared H100.", "relaxations with a learned potential, and not DFT (126 atoms): 1 s on one shared H100.", "rev-vdW-DF2 relaxation of a slab in our DFT code, 5 runs (126 atoms): 63 to 129 s each on 16 vCPUs (AMD EPYC, Intel Xeon).", "rev-vdW-DF2 single point on a slab in our DFT code, with a search for lower electronic states, 4 runs (126 to 170 atoms): 46 to 378 s each on 16 vCPUs (AMD EPYC, Intel Xeon).", "a search for a fragment's poses with the learned potential PET-MAD (155 atoms): 2,924 s on 16 vCPUs (AMD EPYC).", "a search for a step's saddles with the learned potential PET-MAD, 2 runs (156 to 170 atoms): 8,666 to 9,654 s each on 16 vCPUs (AMD EPYC).", "a search for a fragment's poses among spectators with the learned potential PET-MAD (169 atoms): 2,094 s on 16 vCPUs (AMD EPYC).", "rev-vdW-DF2 search for a saddle and its ends in our DFT code, with the learned potential PET-MAD choosing the steps (170 atoms): 12,580 s on 16 vCPUs (Intel Xeon).", "r²SCAN+rVV10 single point on a slab in our DFT code, with a search for lower electronic states, 2 runs (126 to 170 atoms): 152 to 496 s each on 16 vCPUs (AMD EPYC, Intel Xeon).", "optB88-vdW single point on a slab in our DFT code, with a search for lower electronic states, 2 runs (126 to 170 atoms): 50 to 167 s each on 16 vCPUs (Intel Xeon).", "RPBE single point on a slab in our DFT code, with a search for lower electronic states, 2 runs (126 to 170 atoms): 40 to 56 s each on 16 vCPUs (AMD EPYC, Intel Xeon).", "rev-vdW-DF2 force constants of an adsorbate by finite differences in our DFT code, 8 runs (170 atoms): 1,150 to 3,458 s each on 16 vCPUs (Intel Xeon)."]}